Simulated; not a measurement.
{"formula": "KMgCrF6", "space_group": "P-31c", "property": "electric field gradients and quadrupole couplings", "method": {"name": "r²SCAN+U (U = 1 eV on Cr)", "program": "dft", "known_error": "In our tests on 74 crystals, none a known magnet or with a U, 83 quadrupole couplings lay typically 10% from the measured ones, but small ones can be far off, and in four salts with nearly degenerate d orbitals Fe's Mössbauer splittings were mostly 1.6 to 3 times too large."}, "notes": ["The gradients are for atoms at rest. Vzz is the tensor's principal value of largest size. A coupling is the size of eQVzz/h, for the isotope's tabulated quadrupole moment Q (Stone, IAEA, INDC(NDS)-0833, 2021).", "The gradients are those of the magnetic state, whose order, uneven filling of the orbitals or slight distortion can give a site a gradient or an asymmetry that the structure's symmetry forbids. Where it makes a site's atoms differ, the largest is given. An NQR line leaves out the hyperfine field of that order, which would split it.", "The remaining notes are on the crystal's structure and ground state.", "In our tests on five chlorides and bromides, the gap in r²SCAN with a U was up to 1.5 eV too narrow. We have tested no fluoride, whose gap may be several eV too narrow.", "r²SCAN+U can choose the wrong magnetic order, or give one to a crystal that really has none."], "caution": "The crystal's structure or ground state is in some doubt; see the notes after the results.", "structure": {"cell": {"a": 5.21, "c": 11.436}, "sites": [["K", "2b", 0, 0, 0], ["Mg", "2c", "1/3", "2/3", 0.25], ["Cr", "2d", "2/3", "1/3", 0.25], ["F", "12i", 0.0106, 0.3778, 0.6575]], "relaxed_in": "r²SCAN+U (U = 1 eV on Cr)", "starting_structure": "a calculated one from the Alexandria database"}, "values": {"sites": {"K": {"Vzz_1e21_V_per_m2": -1.98, "asymmetry": 0.0, "isotope": "39K", "quadrupole_coupling_size_MHz": 2.89, "highest_NQR_line_MHz": 1.44}, "Mg": {"Vzz_1e21_V_per_m2": 0.6, "asymmetry": 0.0, "Vzz_axis": "along c", "isotope": "25Mg", "quadrupole_coupling_size_MHz": 2.87, "highest_NQR_line_MHz": 0.86}, "Cr": {"Vzz_1e21_V_per_m2": 0.75, "asymmetry": 0.0, "isotope": "53Cr", "quadrupole_coupling_size_MHz": 2.72, "highest_NQR_line_MHz": 1.36}, "F": {"Vzz_1e21_V_per_m2": 7.17, "asymmetry": 0.5}}}, "ground_state": {"method": "r²SCAN+U", "program": "dft", "energy_above_hull_meV_per_atom": 8, "magnetic_order": "ferromagnetic", "kind_of_order_is_decided_in_this_method": false}, "notes_on_the_results": {"notes": ["The remaining notes are on the crystal's structure and ground state.", "The magnetic order is undecided, since the lowest states are too close to rank with confidence."]}, "run_times": {"this_property": ["r²SCAN+U single point with electric field gradients (18 atoms, 196 k-points, spin-polarised): 15 s on 16 vCPUs (Intel Xeon)."]}}